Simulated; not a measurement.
{"formula": "NaRuCl6", "space_group": "R-3m", "property": "effective masses", "method": {"name": "r²SCAN+rVV10 without spin–orbit coupling or phonons, as the bare bands' conductivity masses, averaged over each edge's carriers at 300 K", "program": "The DFT code and BoltzTraP2 26.3.1"}, "notes": ["A carrier's mass is the harmonic mean over directions.", "The distance to the next band is the least at one k-point, among the states within 0.1 eV of the edge.", "The moments are held in their order, which a real crystal may have lost at 300 K. Another order, even of nearly the same energy, can halve or double a heavy mass.", "The remaining notes are on the crystal's structure and ground state.", "Without a U, the gap in r²SCAN+rVV10 of a compound with moments on an open d shell can be several times too narrow.", "r²SCAN+rVV10 can choose the wrong magnetic order, or give one to a crystal that really has none."], "caution": "Some of these results are doubtful; see the notes after them.", "structure": {"cell": {"a": 10.382, "c": 7.158}, "sites": [["Na", "3a", 0, 0, 0], ["Ru", "3b", 0, 0, 0.5], ["Cl", "18h", 0.1041, 0.8959, 0.6869]], "relaxed_in": "r²SCAN+rVV10", "starting_structure": "a calculated one, made by putting other elements into a structure from the Materials Project or the Crystallography Open Database and relaxing it with the learned potential PET-OMat"}, "values": {"electron_mass_mₑ": 4.4, "electron_masses_by_direction_mₑ": {"in the ab plane": 4.6, "along c": 4.0}, "electron_density_of_states_mass_mₑ": 4.3, "effective_density_of_conduction_states_at_300_K_per_cm3": 2.2e+20, "distance_to_the_next_conduction_band_of_its_spin_eV": 0.07, "hole_mass_mₑ": 3.6, "hole_masses_by_direction_mₑ": {"in the ab plane": 3.5, "along c": 3.7}, "hole_density_of_states_mass_mₑ": 3.0, "effective_density_of_valence_states_at_300_K_per_cm3": 1.3e+20, "distance_to_the_next_valence_band_of_its_spin_eV": 0.18}, "ground_state": {"method": "r²SCAN+rVV10", "program": "dft", "energy_above_hull_meV_per_atom": 58, "magnetic_order": "antiferromagnetic"}, "notes_on_the_results": {"notes": ["The gap of these bands, 0.86 eV, is well under HSE06's, 1.69, so their edges may be other states than the real ones, or have other shapes.", "The magnetic cell is twice as large as the crystal's primitive cell. That folds the bands, so the next band can be the same one, brought from another wavevector.", "The remaining notes are on the crystal's structure and ground state.", "The ground state leaves out spin–orbit coupling, which is strong on Ru, and can change or remove the moments, and with them the order and any gap."], "on_the_method": {"known_error": "We have no test on magnets or on bands as narrow as its electrons' and holes', whose masses depend strongly on the functional, and whose real carriers often hop as small polarons."}}, "run_times": {"this_property": ["r²SCAN+rVV10 single point with band energies, 5 runs (16 atoms, 108 k-points, spin-polarised): from 9 s (bands at 19 k-points) to 92 s (bands at 320 k-points) on 16 vCPUs, summing to 3.3 min.", "BoltzTraP2, band interpolation and Boltzmann transport (16 atoms, 22 bands, 115 irreducible k-points): 6 s on 4 vCPUs (Intel Xeon).", "Together these used 53 vCPU-minutes."]}}